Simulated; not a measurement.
{"formula": "CeB6", "space_group": "Pm-3m", "property": "sound speeds, the Debye temperature, and rough estimates of the thermal conductivity", "method": {"name": "Christoffel's equation for sound, starting from the crystal as relaxed in PBE", "program": "dft", "run_in": "PBE", "by_quantity": ["Debye temperature, longitudinal speed of sound, transverse speed of sound: PBE, from the elastic constants"], "in_general": "The elastic constants, from strained cells in the ground state's own method, give the speeds and the Debye temperature. Cahill's model gives the conductivity of a glass, and Slack's formula a rough one for the crystal, with no scattering calculated and the anharmonicity guessed from Poisson's ratio. In our test on 51 measured crystals, with r²SCAN's elastic constants, Slack's was typically off by a factor of 2.6, either way. The ground state's own program gives the stresses. Our own scripts fit the elastic constants to them, and apply the published formulas."}, "structure": {"cell": {"a": 4.118}, "sites": [["Ce", "1a", 0, 0, 0], ["B", "6f", 0.1987, 0.5, 0.5]], "relaxed_in": "PBE", "starting_structure": "a measured one from the Crystallography Open Database"}, "values": {"longitudinal_sound_speed_of_a_polycrystal_in_km/s": 8.19, "shear_sound_speed_of_a_polycrystal_in_km/s": 4.94, "Debye_mean_of_the_sound_speeds_in_km/s": 5.25, "highest_sound_speed_in_any_direction_in_km/s": 9.92, "lowest_sound_speed_in_any_direction_in_km/s": 3.87, "acoustic_impedance_of_a_polycrystal_in_MRayl": 39.9, "Debye_temperature_from_the_elastic_constants_in_K": 727, "least_lattice_thermal_conductivity_at_300_K_by_Cahill's_model_in_W/(m_K)": 1.56, "lattice_thermal_conductivity_at_300_K_by_Slack's_formula_in_W/(m_K)": null}, "notes_on_the_results": {"notes": ["Sound, from the elastic constants by the DFT code's PBE: in a polycrystal 8.19 km/s lengthwise and 4.94 in shear, from a bulk modulus of 169 GPa, a shear modulus of 119 GPa and a density of 4.87 g/cm³. Its acoustic impedance is 39.9 MRayl.", "The three waves' speeds in km/s are 9.92, 3.87 and 3.87 along a. Over all directions they range from 3.87 to 9.92.", "Debye temperature: 727 K, from a mean speed of 5.25 km/s, which is over the single crystal's directions and weights the slowest waves most.", "Cahill's model gives 1.56 W/(m K) at 300 K for the conductivity that its lattice would have as a glass, which is roughly the least that it could have.", "In PBE it is a metal, whose electrons carry and scatter heat, so Slack's estimate is left out."]}, "run_times": {"this_calculation": ["PBE relaxation in a fixed cell for the elastic constants, 5 runs (14 atoms, 2,601 k-points, spin-polarised): from 43 s (3 steps) to 5.0 min (6 steps) on 16 vCPUs, summing to 13 min.", "PBE relaxation in a fixed cell for the elastic constants, with its SCF unconverged (14 atoms, 2,601 k-points, spin-polarised): 2.0 min on 16 vCPUs (AMD EPYC).", "Together these used 3.9 vCPU-hours."]}}